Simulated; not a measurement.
{"formula": "CrNi4Cu", "space_group": "P4/mmm", "property": "plasma frequency and Fermi velocity", "method": {"name": "r²SCAN", "program": "The DFT code and BoltzTraP2 26.3.1", "known_error": "In our tests on 28 metals, its plasma frequencies missed the measured ones by 13% in the median and were mostly too high, most of all in the magnets Fe and FeSn, at 1.7 and 2.6 times the measured."}, "notes": ["BoltzTraP2 interpolated the bands from 980 irreducible k-points. The sums over the Fermi surface are at 300 K, without spin–orbit coupling. The plasma frequency is Drude's, unscreened. All electrons are taken to have one mean free path λ, which isn't calculated. Correlations that make electrons heavier are left out.", "These are the figures of the magnetic order that is given, and can change much with that order.", "The remaining notes are on the crystal's structure and ground state.", "r²SCAN puts the magnetic metals Cr, Fe and Co too low in energy beside many of their compounds, so one that has been made can seem unstable, most of all where that element is among its competing phases.", "r²SCAN can give a metal moments that are too large, or that the real one lacks, and can choose the wrong order."], "structure": {"cell": {"a": 2.489, "c": 10.628}, "sites": [["Cr", "1a", 0, 0, 0], ["Ni", "2g", 0, 0, 0.3336], ["Ni", "2h", 0.5, 0.5, 0.1737], ["Cu", "1d", 0.5, 0.5, 0.5]], "relaxed_in": "r²SCAN", "starting_structure": "a calculated one from the Alexandria database"}, "values": {"plasma_frequency_eV": 3.62, "rms_fermi_velocity_1e5_m_per_s": 2.23, "resistivity_times_mean_free_path_1e-16_ohm_m2": 10.5, "lowest_plasma_frequency_eV": 2.97, "highest_plasma_frequency_eV": 3.9, "resistivity_times_mean_free_path_along_best_axis_1e-16_ohm_m2": 9.17, "resistivity_times_mean_free_path_along_worst_axis_1e-16_ohm_m2": 15.0, "spin_polarisation_of_current_percent": 26}, "ground_state": {"method": "r²SCAN", "program": "dft", "energy_above_hull_meV_per_atom": 42, "magnetic_order": "ferrimagnetic"}, "notes_on_the_results": {"notes": ["The plasma frequency is 3.90 eV in the ab plane and 2.97 along c, with a root mean square of 3.62.", "The resistivity times λ is 9.17 × 10⁻¹⁶ Ω m² in the ab plane and 15.0 along c, with a harmonic mean of 10.5.", "The mean plasma frequency is 2.87 eV for the majority spin and 2.20 eV for the minority spin, which add in squares. In these sums the two spins have 0.27 and 0.83 states per eV and atom, with root-mean-square velocities of 3.56 and 1.57 × 10⁵ m/s. With one relaxation time, the current's spin polarisation is 26%, in favour of the majority spin."]}, "run_times": {"this_property": ["r²SCAN single point with band energies, 10 runs (12 atoms, 726 k-points, spin-polarised): from 20 s (bands at 72 k-points) to 47 s (bands at 320 k-points) on 16 vCPUs (AMD EPYC), summing to 5.5 min.", "BoltzTraP2, band interpolation and Boltzmann transport, 4 runs (12 atoms, 26 bands): from 9 s (72 irreducible k-points) to 16 s (980 irreducible k-points) on 4 vCPUs (AMD EPYC), summing to 44 s.", "Together these used 90 vCPU-minutes."]}}